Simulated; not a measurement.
{"formula": "CsK5I6", "space_group": "C2/m", "property": "refractive index and optical absorption", "method": {"name": "r²SCAN+rVV10 by independent particles, moved to HSE06's gap, without excitons, local fields, phonons or spin–orbit coupling", "program": "dft", "known_error": "In our tests on 54 crystals with direct gaps over 1.2 eV, it missed the refractive index measured below the gap by 3% on average, while Abbe numbers were about a quarter too high, and absorption near the edge was often only half the measured."}, "notes": ["The onsets rest on HSE06's gap, which is too narrow in such halides, and leave out excitons, which lower a real edge and so take back part of that error. In our tests on five, that gap lay from 1.5 eV under the measured edge of absorption to 0.3 above it.", "The remaining notes are on the crystal's structure and ground state.", "The gap of a halide in r²SCAN+rVV10 is typically 25 to 35% too narrow, by our tests.", "With spin–orbit coupling a gap in r²SCAN+rVV10 is usually too narrow, so it needn't be nearer the real one than the gap without."], "caution": "Some of these results are doubtful; see the notes after them.", "structure": {"cell": {"a": 8.737, "b": 15.12, "c": 8.725, "beta": 109.57}, "sites": [["Cs", "2a", 0, 0, 0], ["K", "2d", 0, 0.5, 0.5], ["K", "4g", 0, 0.332, 0], ["K", "4h", 0, 0.1619, 0.5], ["I", "4i", 0.2633, 0, 0.7426], ["I", "8j", 0.2385, 0.3255, 0.7406]], "relaxed_in": "r²SCAN+rVV10", "starting_structure": "a calculated one from the Alexandria database"}, "values": {"refractive_index_at_long_wavelengths": 1.72, "electronic_permittivity": 2.96, "refractive_index_at_589_nm": 1.76, "birefringence_at_long_wavelengths": 0.0, "birefringence_at_589_nm": 0.0, "abbe_number": 27, "onset_of_direct_absorption_at_1_per_μm_eV": 4.99, "onset_above_band_gap_eV": 0.03, "onset_of_direct_absorption_at_10_per_μm_eV": 5.79, "direct_absorption_at_589_nm_per_μm": 0, "efficiency_of_an_ideal_solar_cell_0.5_μm_thick_by_direct_absorption_percent": 0.0}, "ground_state": {"method": "r²SCAN+rVV10", "program": "dft", "energy_above_hull_meV_per_atom": 16, "magnetic_order": "none"}, "notes_on_the_results": {"notes": ["Every transition is moved up by 0.47 eV, which makes the least direct gap 4.96 eV, as in HSE06. That is also its band gap.", "The transition across r²SCAN+rVV10's least direct gap, at Γ, is allowed: its Kane energy 2|p|²/m is 7.93 eV, as a mean over polarisations. That is summed over the 3 transitions within about 0.03 eV of the lowest.", "The polarisations' onsets lie close together: their spread, from where one reaches 1 per μm to where all do, is 0.02 eV.", "Up to 12 eV, the mean ε₂, smoothed by 0.1 eV, has peaks of 4.8 at 6.9 eV and 5.6 at 8.7 eV.", "Spin–orbit coupling, which is left out, narrows the least direct gap by 0.34 eV, and may move the onsets by as much."]}, "run_times": {"this_property": ["HSE06 single point with band energies (12 atoms, 12 k-points, bands at 4 k-points): 15 s on 16 vCPUs (AMD EPYC).", "r²SCAN+rVV10 single point with independent-particle optics (12 atoms, 36 k-points, 167 bands, k·p interpolation between the k-points): 4.0 min on 4 vCPUs (Intel Xeon).", "r²SCAN+rVV10 single point with independent-particle optics (12 atoms, 36 k-points, 1 k-point for the optics, 40 empty bands): 1.9 min on 4 vCPUs (Intel Xeon).", "Together these used 28 vCPU-minutes."]}}